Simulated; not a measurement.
{"formula": "Mg2NiSbO6", "space_group": "P2_1/m", "property": "band gap", "method": {"name": "HSE06, without phonons or spin–orbit coupling", "program": "dft", "known_error": "In our tests on 44 magnetic insulators of 3d metals, HSE06 missed the measured gap, mostly an edge of absorption, by 0.7 eV on average, and was usually too wide."}, "notes": ["The least direct gap is taken within one spin.", "HSE06's band edges were sought on its k-mesh, at points where the ground state's bands lie at or near their edges, and where its own levels pointed to a narrower gap. So a place that symmetry doesn't fix is usually taken from those bands, and is only rough.", "HSE06 can hold up moments and open a false gap in a compound that is really a metal, as many with one d electron or a mixed valence are.", "HSE06 with spin–orbit coupling isn't set up here for magnets.", "Spin–orbit coupling, which is left out, may change this gap.", "Coordinates of k are in the reciprocal axes of the conventional cell.", "The remaining notes are on the crystal's structure and ground state.", "r²SCAN+U can choose the wrong magnetic order, or give one to a crystal that really has none."], "caution": "The crystal's structure or ground state is in some doubt; see the notes after the results.", "values": {"band_gap_eV": 1.41, "gap_type": "indirect", "valence_top_at": "Γ", "conduction_bottom_at": "zone-boundary point k = (0, 0, 0.5)", "least_direct_gap_eV": 1.69, "least_direct_gap_at": "near k = (0.23, 0, 0.46)", "band_gap_with_spin_orbit_eV": null, "sizes_of_the_largest_moments_within_atomic_spheres_μB": {"Ni": 0.98}}, "structure": {"cell": {"a": 5.181, "b": 7.408, "c": 5.278, "beta": 94.21}, "sites": [["Mg", "2e", 0.025, 0.25, 0.5732], ["Mg", "2e", 0.5248, 0.25, 0.0314], ["Ni", "2a", 0, 0, 0], ["Sb", "2d", 0.5, 0, 0.5], ["O", "2e", 0.6329, 0.25, 0.4228], ["O", "2e", 0.8868, 0.25, 0.9276], ["O", "4f", 0.1678, 0.0626, 0.3176], ["O", "4f", 0.3342, 0.0696, 0.804]], "relaxed_in": "r²SCAN+U (U = 2.4 eV on Ni)", "starting_structure": "a calculated one from the Alexandria database"}, "ground_state": {"method": "r²SCAN+U", "program": "dft", "energy_above_hull_meV_per_atom": 128, "band_gap_eV": 0.26, "band_gap_with_spin_orbit_eV": 0.26, "magnetic_order": "ferromagnetic", "kind_of_order_is_decided_in_this_method": false}, "notes_on_the_results": {"notes": ["Both edges belong to the majority spin.", "The remaining notes are on the crystal's structure and ground state.", "The magnetic order is undecided, since the lowest states are too close to rank with confidence.", "The gap depends on the order: in r²SCAN+U and on the same k-points, another state, with opposed spins and no net moment, has a gap that is 0.07 eV wider."]}, "run_times": {"this_property": ["HSE06 single point with band energies, 2 runs (20 atoms, 32 k-points, spin-polarised): 58 s (bands at 2 k-points) and 68 s (bands at 9 k-points) on 16 vCPUs (AMD EPYC)."]}}